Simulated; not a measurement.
{"formula": "KLa2NbO6", "space_group": "C2/m", "property": "phonon spectrum", "method": {"name": "harmonic phonons by finite displacements in r²SCAN", "program": "The DFT code for the forces and phonopy 4.13 for the interpolation, with our own scripts for the force constants and sums", "known_error": "In our tests of r²SCAN on insulators without moments, the highest optical frequency at Γ, without any longitudinal shift, was typically 1.3% from the measured one (91 crystals) and the entropy at 298 K 1.2% (62), with nine in ten within about 6 and 4%, but one soft polar mode was 30% too low."}, "notes": ["The force constants are from frozen waves at 6 distinct wavevectors, on a superlattice that is at least 11 Å across.", "The LO–TO splitting is from Born charges and ε∞ found by perturbation theory with r²SCAN.", "The optical frequencies at Γ are without the shift of the longitudinal modes.", "The sums over the modes are given whether or not the crystal survives to each temperature, and leave out anharmonicity and thermal expansion.", "An instability between the calculated wavevectors could be missed, as could a weak one to a uniform strain.", "The Debye temperature is that of a Debye spectrum with the same mean frequency, and can lie far from the usual one, which rests on the sound waves.", "The dispersion's lines are in the reciprocal axes of the conventional cell, and run from Γ up to the wave that doubles the primitive cell. A point with * is interpolated, which is least sure for the lowest branches, and can make a real mode imaginary. At ζ = 0 the longitudinal modes have their shift for that direction.", "Wavevectors q are in the reciprocal axes of the conventional cell.", "The remaining notes are on the crystal's structure and ground state.", "In a wide-gap oxide of Ti, V, Nb, Ta, Mo or W, the gap in r²SCAN is typically 0 to 15% below the measured edge of absorption, by our tests."], "values": {"has_imaginary_modes": false, "highest_frequency_cm-1": 838, "optical_frequencies_at_gamma_cm-1": [94, 95, 110, 110, 111, 117, 123, 126, 133, 134, 136, 138, 140, 154, 155, 166, 170, 178, 185, 186, 191, 192, 209, 215, 216, 218, 229, 230, 270, 280, 302, 303, 313, 318, 327, 344, 353, 362, 370, 372, 374, 408, 416, 457, 463, 472, 487, 501, 510, 539, 541, 562, 568, 690, 697, 786, 794], "highest_longitudinal_frequency_at_gamma_cm-1": 838, "frequencies_at_zone_boundary_cm-1": {"q = (0, 0, 1/2)": [40, 47, 67, 74, 81, 107, 109, 111, 119, 121, 124, 130, 131, 140, 141, 143, 152, 158, 167, 167, 174, 180, 184, 191, 206, 212, 222, 225, 229, 239, 241, 270, 283, 285, 296, 303, 318, 335, 347, 357, 360, 365, 379, 405, 405, 423, 458, 472, 487, 500, 518, 527, 537, 543, 551, 584, 690, 719, 786, 836], "q = (1, 0, 0)": [62, 69, 75, 81, 104, 108, 110, 112, 112, 123, 127, 128, 129, 136, 138, 146, 161, 162, 163, 172, 180, 184, 185, 185, 188, 196, 205, 226, 236, 245, 248, 267, 272, 285, 302, 308, 316, 329, 346, 348, 355, 371, 374, 413, 430, 440, 450, 468, 479, 482, 506, 529, 538, 539, 602, 648, 672, 717, 789, 794], "q = (1/2, 1/2, 1/2)": [76, 87, 91, 93, 95, 100, 106, 110, 112, 116, 118, 122, 125, 139, 152, 154, 162, 162, 170, 175, 177, 181, 187, 196, 207, 209, 228, 235, 237, 245, 263, 265, 297, 304, 314, 322, 339, 344, 346, 358, 379, 383, 399, 404, 421, 428, 448, 457, 468, 479, 516, 518, 541, 556, 606, 609, 672, 694, 787, 797], "q = (1, 0, 1/2)": [77, 77, 77, 82, 94, 99, 108, 113, 116, 123, 129, 130, 130, 130, 133, 148, 151, 170, 171, 172, 172, 186, 187, 191, 196, 211, 213, 215, 226, 240, 244, 254, 283, 287, 306, 312, 312, 336, 343, 354, 362, 369, 383, 401, 424, 437, 447, 479, 480, 482, 494, 535, 536, 542, 592, 618, 679, 723, 796, 799], "q = (1/2, 1/2, 0)": [82, 85, 87, 95, 96, 102, 105, 109, 114, 115, 120, 122, 131, 141, 147, 151, 153, 155, 174, 174, 181, 182, 194, 196, 206, 209, 226, 227, 239, 250, 258, 267, 280, 310, 311, 326, 344, 344, 362, 365, 372, 386, 390, 396, 418, 427, 452, 454, 472, 474, 514, 520, 544, 559, 602, 625, 673, 693, 785, 790]}, "dispersion_cm-1": {"(ζ, 0, 0)": {"ζ = 0": [0, 0, 0, 94, 95, 110, 110, 111, 117, 123, 127, 134, 134, 137, 138, 140, 154, 155, 166, 170, 179, 185, 191, 192, 209, 212, 215, 216, 218, 229, 237, 270, 280, 302, 313, 318, 318, 344, 353, 353, 362, 372, 374, 408, 416, 433, 457, 468, 472, 487, 510, 531, 539, 541, 562, 655, 690, 707, 786, 794], "ζ = 1/2*": [35, 36, 73, 91, 102, 105, 106, 113, 117, 123, 123, 126, 133, 135, 136, 143, 146, 163, 164, 174, 182, 187, 190, 194, 194, 205, 207, 223, 229, 235, 240, 265, 278, 285, 313, 317, 327, 329, 350, 351, 358, 368, 373, 413, 422, 435, 455, 467, 476, 484, 513, 524, 539, 540, 584, 653, 678, 714, 788, 793], "ζ = 1": [62, 69, 75, 81, 104, 108, 110, 112, 112, 123, 127, 128, 129, 136, 138, 146, 161, 162, 163, 172, 180, 184, 185, 185, 188, 196, 205, 226, 236, 245, 248, 267, 272, 285, 302, 308, 316, 329, 346, 348, 355, 371, 374, 413, 430, 440, 450, 468, 479, 482, 506, 529, 538, 539, 602, 648, 672, 717, 789, 794]}, "(0, ζ, 0)": {"ζ = 0": [0, 0, 0, 94, 95, 110, 110, 111, 117, 125, 126, 133, 134, 138, 140, 144, 154, 155, 166, 170, 178, 185, 186, 192, 206, 209, 215, 216, 218, 230, 230, 270, 302, 303, 305, 318, 324, 327, 344, 362, 370, 372, 374, 408, 416, 439, 457, 463, 477, 487, 501, 510, 539, 562, 568, 662, 690, 697, 786, 794], "ζ = 1/2*": [70, 79, 94, 94, 102, 104, 107, 110, 114, 115, 119, 121, 131, 141, 148, 151, 153, 158, 167, 174, 178, 185, 191, 200, 204, 209, 222, 235, 236, 254, 257, 267, 286, 300, 310, 330, 343, 347, 360, 360, 380, 385, 389, 393, 419, 426, 451, 454, 472, 476, 514, 518, 542, 561, 598, 630, 677, 690, 786, 790], "ζ = 1": [62, 69, 75, 81, 104, 108, 110, 112, 112, 123, 127, 128, 129, 136, 138, 146, 161, 162, 163, 172, 180, 184, 185, 185, 188, 196, 205, 226, 236, 245, 248, 267, 272, 285, 302, 308, 316, 329, 346, 348, 355, 371, 374, 413, 430, 440, 450, 468, 479, 482, 506, 529, 538, 539, 602, 648, 672, 717, 789, 794]}, "(0, 0, ζ)": {"ζ = 0": [0, 0, 0, 94, 95, 110, 110, 111, 117, 123, 130, 134, 134, 137, 138, 154, 154, 155, 166, 170, 184, 185, 191, 192, 197, 209, 215, 216, 218, 229, 241, 270, 280, 302, 304, 313, 318, 331, 344, 353, 362, 372, 374, 388, 416, 419, 457, 472, 487, 498, 510, 534, 539, 541, 562, 576, 690, 721, 786, 836], "ζ = 1/4*": [25, 28, 50, 84, 85, 106, 108, 113, 120, 126, 126, 132, 136, 138, 140, 143, 153, 157, 167, 168, 181, 181, 187, 188, 208, 210, 215, 222, 228, 229, 241, 269, 280, 296, 301, 308, 318, 331, 346, 354, 362, 369, 376, 394, 413, 421, 457, 472, 487, 499, 513, 531, 538, 542, 556, 581, 690, 720, 786, 836], "ζ = 1/2": [40, 47, 67, 74, 81, 107, 109, 111, 119, 121, 124, 130, 131, 140, 141, 143, 152, 158, 167, 167, 174, 180, 184, 191, 206, 212, 222, 225, 229, 239, 241, 270, 283, 285, 296, 303, 318, 335, 347, 357, 360, 365, 379, 405, 405, 423, 458, 472, 487, 500, 518, 527, 537, 543, 551, 584, 690, 719, 786, 836]}}, "density_of_states": {"bin_width_cm-1": 50, "percent_of_modes": [1, 7, 18, 14, 11, 5, 9, 7, 5, 6, 4, 4, 2, 2, 1, 3, 1]}, "mean_frequency_cm-1": 303, "mean_frequency_by_element_cm-1": {"K": 142, "La": 139, "Nb": 272, "O": 389}, "debye_temperature_of_the_mean_frequency_K": 581, "widest_gap_cm-1": 57, "branch_groups": [{"branches": 56, "range_cm-1": [0, 662], "kinetic_energy_percent": {"O": 58, "La": 21, "K": 11}}, {"branches": 2, "range_cm-1": [672, 728], "kinetic_energy_percent": {"O": 86, "Nb": 13}}, {"branches": 2, "range_cm-1": [785, 838], "kinetic_energy_percent": {"O": 92}}], "zero_point_energy_meV_per_atom": 56.3, "vibrational_free_energy_meV_per_atom": {"50 K": 56, "100 K": 54, "200 K": 42, "298 K": 22, "600 K": -77, "1000 K": -265}, "vibrational_entropy_J_per_K_mol_atoms": {"50 K": 1.7, "100 K": 6.4, "200 K": 15.7, "298 K": 23.2, "600 K": 38.8, "1000 K": 51.1}, "isochoric_heat_capacity_J_per_K_mol_atoms": {"50 K": 3.9, "100 K": 10.0, "200 K": 17.0, "298 K": 20.4, "600 K": 23.5, "1000 K": 24.4}, "isochoric_specific_heat_at_298_K_J_per_g_K": 0.402, "mean_on_site_force_constant_N_per_m": {"K": 51, "La": 196, "Nb": 609, "O": 171}, "rms_displacement_along_one_axis_at_298_K_Å": {"K": 0.111, "La": 0.07, "Nb": 0.066, "O": 0.091}, "rms_displacement_along_one_axis_at_0_K_Å": {"K": 0.058, "La": 0.032, "Nb": 0.033, "O": 0.059}, "rms_displacement_by_axis_at_298_K_Å": {"K": {"a": 0.1, "b": 0.112, "c": 0.12}, "La": {"a": 0.07, "b": 0.069, "c": 0.073}, "Nb": {"a": 0.066, "b": 0.066, "c": 0.064}, "O": {"a": 0.088, "b": 0.09, "c": 0.095}}}, "structure": {"cell": {"a": 12.763, "b": 5.788, "c": 8.9, "beta": 106.1}, "sites": [["K", "4i", 0.1149, 0, 0.4818], ["La", "4i", 0.1299, 0, 0.9279], ["La", "4i", 0.4105, 0, 0.7931], ["Nb", "4i", 0.3411, 0, 0.2973], ["O", "4g", 0, 0.2524, 0], ["O", "4i", 0.3224, 0, 0.4942], ["O", "8j", 0.0489, 0.2702, 0.7058], ["O", "8j", 0.2375, 0.2307, 0.1691]], "relaxed_in": "r²SCAN", "starting_structure": "a calculated one from the Materials Project"}, "ground_state": {"method": "r²SCAN", "program": "dft", "energy_above_hull_meV_per_atom": 0, "magnetic_order": "none"}, "notes_on_the_results": {"notes": ["The zone's boundary is listed only where a wave doubles the cell. The softest mode there has 68% of its kinetic energy on La, 17% on O and 15% on Nb, and moves the atoms mostly along a."]}, "run_times": {"this_property": ["r²SCAN single point (20 atoms, 48 k-points): 19 s on 4 vCPUs (AMD EPYC).", "r²SCAN single point, 150 runs: from 8 s (20 atoms, 48 k-points) to 28 s (40 atoms, 24 k-points) on 16 vCPUs (AMD EPYC), summing to 46 min.", "r²SCAN DFPT permittivity and Born charges with their ground state (20 atoms, 30 k-points, further k-points of its own for the field's response): 19 s on 16 vCPUs (AMD EPYC).", "phonopy, phonon spectrum and thermal properties from given force constants (20 atoms): 6 s on 4 vCPUs (AMD EPYC).", "phonopy, phonon density of states from given force constants (20 atoms): 4 s on 4 vCPUs (AMD EPYC).", "phonopy, phonon dispersion from given force constants (20 atoms): 1 s on 4 vCPUs (AMD EPYC).", "Together these used 12 vCPU-hours."]}}